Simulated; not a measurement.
{"fragment": "H", "formula": "H", "covered_by": "hfac*, 3 in the cell, or 1.9 a nm²", "abbreviations": {"hfac": "hexafluoroacetylacetonate, C5HO2F6"}, "face": "Rh(111)", "about": "Part of a network of reactions for the thermal atomic layer deposition of Rh on itself. The slab was cut from the crystal at rev-vdW-DF2's lattice (a = 3.811 Å), and is 6.6 Å thick, with its lowest 50% of atoms held. In rev-vdW-DF2's tests of this slab with Cl, CO and an adatom, a finer k-mesh than the energies' moved an energy of adsorption by up to 0.01 eV (0.6%), a wider cell (where the site was the same) by 0.04 eV (2.1%), and more held layers by 0.06 eV (3.0%), where the percentages are of those energies' mean size. The clean slab has no moment in rev-vdW-DF2, but r²SCAN+rVV10 has a magnetic state that is 3 meV an atom lower, which isn't used.", "method": "Plane-wave PAW DFT in our DFT code. rev-vdW-DF2 made the structures and vibrations, from starts that learned potentials proposed, and r²SCAN+rVV10, optB88-vdW and RPBE are single points on those structures. optB88-vdW is close kin to rev-vdW-DF2, so their agreement shows little. RPBE has no dispersion, so it binds large fragments too weakly, to the slab and to each other. A star marks what is adsorbed. Energies are electronic, with no zero-point energy unless they say so. PET-MAD ran with D3 dispersion. The slab is Rh100, with its lowest 50 atoms held, in a cell of 1.57 nm² by 25 Å, with a dipole correction. Its k-mesh is 2×2 shifted for structures and 3×3 for energies, which are extrapolated from a Gaussian smearing of 0.2 eV. Each energy had a search for lower electronic states. rev-vdW-DF2's also tested for a magnet, and the other methods have spin only where it found one. In a bond or a structure the slab's atoms are marked (s) and the layer's (l), and z is from the slab's highest atom under the layer alone. Atoms count as bonded within 1.22 times the sum of their covalent radii plus 0.1 Å, and hollows of different stacking aren't told apart. Wavenumbers are with the slab held still, so by the reduced mass the stretch of a bond to one of its atoms is too low, by up to about half where that atom is much the lighter. The layer is held still too, so the stretch of a heavy atom's bond to one of its light atoms can be several times too low. The layer's copies are spectators, and whatever the equation names is added to them. Every structure has that same count, which stay whole on the slab but are arranged anew, and its energy is taken against the layer alone, as its own search arranged it, which needn't be the lowest way. What is added can squeeze the spectators into the rest of a small cell, which can cost more than on a wide face at this coverage. Only a metal atom that is added, bare or in a complex, may bond to spectators, and not if one of its ligands is their like. Any other bond to one counts as another species, and so as another step. Whether such a layer would form, or last at a process's temperature, isn't tested here.", "the_layer_alone_in_rev-vdW-DF2": {"copies_by_their_bonds": {"C to 1 Rh (×3); O to 1 Rh; O to 2 Rh": 3}}, "known_errors": ["Against 9 binding energies of H, O and small molecules on Ru, Rh and Ir, derived from measurements, the mean absolute error was 0.33 eV (29% of the mean size) in rev-vdW-DF2, 0.49 (43%) in r²SCAN+rVV10, 0.33 (29%) in optB88-vdW and 0.29 (25%) in RPBE. In rev-vdW-DF2, all of them were too strong. RPBE's error is mostly that of NH₃ and two alkanes, which it binds too weakly or not at all. In rev-vdW-DF2, 7 differences between them of over 0.2 eV (0.61 on average) were 25% off, and 100% had the right sign. So rev-vdW-DF2 missed our pass mark (0.2 eV and 25%, with differences under 50% off and 85% right in sign). Trends between faces are barely tested. No measured case had a halogen, a precursor or a large ligand, or was on Mo or a compound.", "That check is of clean faces. Among spectators only two values were checked, water's binding among O on Ru and CO's barrier to burning among O on Rh (with 0.44 of a layer, against the measured 0.5), and the mean absolute error was 0.18 eV (20% of the mean size) in rev-vdW-DF2, 0.33 (37%) in r²SCAN+rVV10, 0.18 (21%) in optB88-vdW and 0.27 (30%) in RPBE. These are too few for a pass.", "A lower arrangement may exist. A fragment that is no step's reactant has seldom had such a start.", "Of 161 random states and tops on covered faces, a search twice as long from another seed found one lower by over 0.1 eV for 29 (18%), by 1.12 eV at most, and only a higher one for 25. It found one for 1 of the 2 that had none.", "In 14 random cases with no spin in the narrower cells, VASP's r²SCAN+rVV10 gave the saddles' heights over their two ends within 0.008 eV of this program's on average (1.0% of their mean size), and 0.04 eV at worst."], "search": "The learned potential PET-MAD relaxed 73 starts, and then 32 changes to the lowest. Some were set aside, as it bonded to a spectator (7 starts); a spectator broke up (3 starts). Another learned potential relaxed the lowest again. DFT relaxed 4 of the proposed structures.", "reaction": "0.5 H2(g) → H*", "its_energy_eV": {"covered": {"rev-vdW-DF2": -0.46, "r²SCAN+rVV10": -0.56, "optB88-vdW": -0.39, "RPBE": -0.27, "range": "0.29 eV, 69% of their mean size (0.17 eV without RPBE)", "signs": "agree"}, "clean": {"rev-vdW-DF2": -0.52, "r²SCAN+rVV10": -0.64, "optB88-vdW": -0.46, "RPBE": -0.37}}, "rise_from_the_clean_face_eV": {"rev-vdW-DF2": 0.06, "r²SCAN+rVV10": 0.08, "optB88-vdW": 0.07, "RPBE": 0.1, "range": "0.04 eV, of values near zero (0.02 eV without RPBE)", "signs": "agree"}, "in_rev-vdW-DF2": {"bonded": "H to 3 Rh", "bonded_on_the_clean_face": "H to 3 Rh", "bonds_to_the_slab_Å": {"H1–Rh(s)": [1.83, 1.83, 1.84]}, "bader_charge_e": -0.13, "work_function_eV": {"the_layer_alone": 6.03, "with_it": 6.03}, "wavenumbers_cm-1": "753 823 1130", "to_the_nearest_spectators_Å": ["H1–C(l) 2.80", "H1–F(l) 2.95", "H1–O(l) 4.63"], "structure_Å": "H1 0.00 0.00 0.75; Rh(s) -1.29 -0.83 -0.25; Rh(s) 1.47 -0.83 0.05; Rh(s) 0.07 1.55 -0.25; C(l) 2.49 -0.47 1.94; F(l) -1.35 1.47 2.92; O(l) 1.78 4.15 1.77"}, "notes": ["Some of the clean face's values are from a cell of another width."], "run_times": ["a search for a fragment's layers with the learned potential PET-MAD (184 atoms): 4,902 s on 16 vCPUs (AMD EPYC).", "anneals by molecular dynamics, and relaxations with a learned potential, and not DFT (142 atoms): 107 s on one shared H100.", "relaxations with a learned potential, and not DFT, 2 runs (142 to 143 atoms): 1 to 3 s each on one shared H100.", "rev-vdW-DF2 relaxation of a slab in our DFT code, 9 runs (142 to 143 atoms): 228 to 1,388 s each on 16 vCPUs (AMD EPYC, Intel Xeon).", "a run of our DFT code that needed more memory (142 atoms): 727 s on 16 vCPUs (AMD EPYC).", "rev-vdW-DF2 single point on a slab in our DFT code, with a search for lower electronic states (142 atoms): 632 s on 32 vCPUs (AMD EPYC).", "a search for a fragment's poses with the learned potential PET-MAD (101 atoms): 57 s on 16 vCPUs (AMD EPYC).", "a search for a fragment's poses among spectators with the learned potential PET-MAD (143 atoms): 546 s on 16 vCPUs (AMD EPYC).", "rev-vdW-DF2 single point on a slab in our DFT code, with a search for lower electronic states, 3 runs (142 to 143 atoms): 93 to 1,447 s each on 16 vCPUs (Intel Xeon).", "r²SCAN+rVV10 single point on a slab in our DFT code, with a search for lower electronic states, 2 runs (142 to 143 atoms): 691 to 1,200 s each on 16 vCPUs (Intel Xeon).", "optB88-vdW single point on a slab in our DFT code, with a search for lower electronic states, 2 runs (142 to 143 atoms): 118 to 162 s each on 16 vCPUs (AMD EPYC).", "RPBE single point on a slab in our DFT code, with a search for lower electronic states, 2 runs (142 to 143 atoms): 95 to 149 s each on 16 vCPUs (AMD EPYC).", "rev-vdW-DF2 force constants of an adsorbate by finite differences in our DFT code (143 atoms): 263 s on 16 vCPUs (AMD EPYC)."]}